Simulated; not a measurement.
{"formula": "Cu2ZnSiSeS3", "space_group": "Cm", "property": "Raman spectrum", "method": {"name": "harmonic modes at Γ, from force constants, Born charges and Raman tensors by perturbation theory in r²SCAN, with Placzek's formula for a powder's areas at 532 nm and 300 K, off resonance", "program": "The DFT code, with our own scripts for the modes, their symmetries and their areas", "known_error": "In our tests on 40 insulators, half of 110 measured Raman lines were met within 1.4%, and nine in ten within 7%; the line of largest area was the one that is measured strongest in 8 of 10 crystals (whose spectra we took from memory), and no efficiency was set against a measured one."}, "notes": ["Strongest means of largest area. Widths aren't calculated, and a narrow line may stand taller.", "Only a few kinds of bond are examined in naming a mode's motion, so it may also stretch others.", "The remaining notes are on the crystal's structure and ground state.", "r²SCAN puts Cu's and Ag's filled d levels too high, so such a compound's gap is typically 0.6 to 1.1 eV too narrow, and can close."], "caution": "Some of these results are doubtful; see the notes after them.", "values": {"lines_allowed_by_symmetry": 21, "strongest_line_cm-1": 339, "strongest_line_percent_of_area": 33, "strongest_line_efficiency_1e-9_per_cm_per_sr": 1900, "total_efficiency_1e-9_per_cm_per_sr": 5600, "lines": [{"frequency_cm-1": 78, "symmetry": "A′", "area_percent_of_strongest": 1, "kinetic_energy_and_motion": "Cu 45%, Zn 30%"}, {"frequency_cm-1": 79, "symmetry": "A″", "area_percent_of_strongest": "<1", "kinetic_energy_and_motion": "Zn 41%, Cu 35%"}, {"frequency_cm-1": 90, "symmetry": "A″", "area_percent_of_strongest": 4, "kinetic_energy_and_motion": "Cu 84%"}, {"frequency_cm-1": 109, "symmetry": "A′", "area_percent_of_strongest": 1, "kinetic_energy_and_motion": "Cu 72%"}, {"frequency_cm-1": 118, "symmetry": "A″", "area_percent_of_strongest": "<1", "kinetic_energy_and_motion": "Cu 85%"}, {"frequency_cm-1": 118, "symmetry": "A′", "area_percent_of_strongest": "<1", "kinetic_energy_and_motion": "Zn 61%, Cu 16%"}, {"frequency_cm-1": 163, "symmetry": "A′", "area_percent_of_strongest": 5, "kinetic_energy_and_motion": "Cu 51%, Se 35%"}, {"frequency_cm-1": 182, "symmetry": "A″", "area_percent_of_strongest": 12, "kinetic_energy_and_motion": "Se 38%, Cu 36%"}, {"frequency_cm-1": 193, "symmetry": "A′", "area_percent_of_strongest": 2, "kinetic_energy_and_motion": "Zn 35%, Cu 21%, Se 18%"}, {"frequency_cm-1": 216, "symmetry": "A″", "area_percent_of_strongest": 21, "kinetic_energy_and_motion": "S 30%, Se 30%, Zn 16%"}, {"frequency_cm-1": 221, "symmetry": "A′", "area_percent_of_strongest": 6, "kinetic_energy_and_motion": "Se 46%, S 23%"}, {"frequency_cm-1": 274, "symmetry": "A′", "area_percent_of_strongest": 64, "kinetic_energy_and_motion": "S 72%, Cu 16%; stretches Cu–S"}, {"frequency_cm-1": 281, "symmetry": "A″", "area_percent_of_strongest": 21, "kinetic_energy_and_motion": "S 92%; stretches Cu–S"}, {"frequency_cm-1": 285, "symmetry": "A″", "area_percent_of_strongest": 10, "kinetic_energy_and_motion": "S 84%"}, {"frequency_cm-1": 300, "symmetry": "A′", "area_percent_of_strongest": 2, "kinetic_energy_and_motion": "S 82%"}, {"frequency_cm-1": 309, "symmetry": "A′", "area_percent_of_strongest": 29, "kinetic_energy_and_motion": "S 86%"}, {"frequency_cm-1": 320, "symmetry": "A″", "area_percent_of_strongest": 14, "kinetic_energy_and_motion": "S 89%; stretches Cu–S"}, {"frequency_cm-1": 339, "symmetry": "A′", "area_percent_of_strongest": 100, "kinetic_energy_and_motion": "S 75%"}, {"frequency_cm-1": 436, "symmetry": "A′", "area_percent_of_strongest": 7, "kinetic_energy_and_motion": "Si 64%, S 32%; stretches Si–S"}, {"frequency_cm-1": 464, "symmetry": "A″", "area_percent_of_strongest": "<1", "kinetic_energy_and_motion": "Si 60%, S 39%; stretches Si–S"}, {"frequency_cm-1": 490, "symmetry": "A′", "area_percent_of_strongest": "<1", "kinetic_energy_and_motion": "Si 62%, S 37%; stretches Si–S"}], "optical_modes_by_where_symmetry_allows_them": {"Raman and infrared": "12A′ + 9A″"}, "mean_electronic_permittivity": 7.1}, "structure": {"cell": {"a": 7.52, "b": 7.457, "c": 6.494, "beta": 125}, "sites": [["Cu", "4b", 0, 0.2341, 0], ["Zn", "2a", 0.4942, 0, 0.4802], ["Si", "2a", 0.9834, 0, 0.4815], ["Se", "2a", 0.3543, 0, 0.7406], ["S", "2a", 0.8759, 0, 0.7255], ["S", "4b", 0.3677, 0.2673, 0.2394]], "relaxed_in": "r²SCAN", "starting_structure": "a calculated one from the Open Quantum Materials Database"}, "ground_state": {"method": "r²SCAN", "program": "dft", "energy_above_hull_meV_per_atom": 10, "magnetic_order": "none"}, "notes_on_the_results": {"notes": ["In the vibration at 339 cm⁻¹, with the largest move of an atom taken as 0.1 Å, the first-order changes of length include +0.05 to +0.07 Å for Si–S (2.15 to 2.16 Å long), −0.07 to −0.02 Å for Cu–S (2.28 Å long), +0.12 Å for Si–Se (2.29 Å long) and −0.07 to +0.06 Å for Zn–S (2.35 to 2.37 Å long).", "For the three strongest lines, the sites with at least 15% of the kinetic energy are: S2 (50%) and S1 (25%) in the A′ line at 339 cm⁻¹; S2 (69%) and Cu (16%) in the A′ line at 274 cm⁻¹; S2 (77%) in the A′ line at 309 cm⁻¹. An element's sites are numbered in the structure's order.", "With a least direct gap of only 1.44 eV in r²SCAN, the Raman strengths are rough, and in our test a gap of 1.2 eV gave ZnO the wrong strongest line. They grow fast as a gap narrows, so any error in the gap shows in them, and a laser of 2.33 eV that is near the real gap, or above it, gives other strengths, by resonance.", "Polar modes are given at their transverse frequencies, with only the Raman area that is scattered within about 15 cm⁻¹ of those. Their longitudinal and oblique waves scatter at other frequencies, up to 514 cm⁻¹, and are left out of the lines, the total and the shares.", "A separate calculation of its harmonic spectrum, by frozen waves, found no imaginary mode at its own wavevectors."]}, "run_times": {"this_property": ["r²SCAN DFPT Γ-point phonons, permittivity and Born charges with their ground state (8 atoms, 147 k-points, further k-points of its own for the field's response): 67 s on 16 vCPUs (AMD EPYC).", "r²SCAN DFPT Raman tensors and χ⁽²⁾ with their ground state (8 atoms, 100 k-points, 448-point k-mesh for the density and further k-points of its own for the field's response): 11 min on 16 vCPUs (AMD EPYC).", "Together these used 3.2 vCPU-hours."]}}